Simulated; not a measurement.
{"property": "hyperfine couplings of a paramagnetic defect, as ESR and ENDOR would see them", "host": "monoclinic ZrO₂", "formula": "ZrO2", "defect": "Au on a site of Zr", "symbol": "Au_Zr", "charge": -2, "spin_S": "1/2", "method": "Every coupling is calculated by DFT, and not measured, in the plane-wave PAW program VASP 6.6.1 (a patched build), with the tensors as in Szász, Hornos, Marsman and Gali (Phys. Rev. B 88, 075202). Each is under its method's name: the screened hybrid HSE06; DD-PBE0, an unscreened hybrid with a share of 1/ε∞ = 0.206 of exact exchange (with ε∞ from r²SCAN in our DFT code); the meta-GGA r²SCAN; or the GGA PBEsol. With less exact exchange a trapped carrier tends to spread further. The cell has 144 sites, on r²SCAN's lattice from our DFT code, with the Γ point alone, a cutoff of 400 eV and the PAW files Au, O and Zr_sv_GW. The starting structure and the spin came from an earlier search over sites, shapes and spins, in r²SCAN and HSE06 in our DFT code. HSE06 relaxed it at that spin, aiming at forces under 0.05 eV/Å. Each method was then made self-consistent at that one structure and spin, from HSE06's orbitals. The contact term includes VASP's perturbative term for the core's polarisation at Au and O, which VASP finds with a GGA's potential in every method. It leaves out the frozen core's polarisation at Zr. No quadrupole coupling is given for Au, as the field gradient there depends too much on the PAW file or on spin–orbit coupling. The calculation is scalar-relativistic, with no spin–orbit coupling, and so has no g shift and no orbital term. It has no vibrations either. Nuclear spins, moments and abundances are from EasySpin's table, after Stone (IAEA INDC(NDS)-0658 and 0650).", "lab_check": "For transition-metal guests' own nuclei, the method missed its check against 28 measured couplings: HSE06's median error in a coupling's size was 39%, with 8 within 30%. DD-PBE0's was 39%, r²SCAN's 51% and PBEsol's 48%. Even the 16 d³ and d⁵ ions of V to Fe, which have little orbital moment, were all too small in size in HSE06, by 30 to 57%. The 5 d⁷ and d⁸ ions of Co, Ni and Cu, whose orbital term is left out, were all too large, by 15 to 216%. For nuclei other than transition-metal guests' own, the method passed its check against 73 measured couplings of 45 centres: HSE06's median error in a coupling's size was 7%, with 65 within 30%. DD-PBE0's was 7%, r²SCAN's 10% and PBEsol's 19%. HSE06's median error in 16 measured quadrupole couplings' sizes was 8%, and 58 of 71 centres had the point group of their source's model. Signs weren't checked, and many of the measured values were read from abstracts or from others' tables. Another 8 measured centres have no finished calculation.", "known_error": "In tests in HSE06 on a few centres, the largest coupling of the atom with the most spin changed by up to 7% in a cell twice as large (5 centres, in SiC, AlN, Si₃N₄ and HfO₂), by up to 3% with a higher cutoff and finer grids (9 centres), and by under 1% when relaxed further (10). In the first two of those tests, weaker couplings changed by up to 11% and 6%. All of those were at the Γ point. For five more centres in smaller cells of InGaZnO₄, In₂O₃ and ZnO, three of them at a mean-value point, the higher cutoff and finer grids changed none by over 4%. In narrower gaps the spin reaches further, and the errors are larger: for Se⁺ in Si, in PBEsol, 512 sites on a mesh changed the nearest Si's coupling by about 20%, and a weaker one by over a factor of two. Each PAW file was tested on a few small radicals or free ions, against all-electron X2C in PySCF in the same functional, with the coupling's operator by our own code. Each isotope below has VASP's error in a for the worst test with s-like spin, and for the worst with pure p or d spin, whose a comes from polarisation alone, where there was such a test. Those errors are percentages of the all-electron HSE06 value, and a positive one lies on the side away from zero. With p or d spin, much of r²SCAN's and PBEsol's difference from HSE06 in a is this error in the core's treatment, so b and the atoms' spins compare the functionals more fairly. The field gradients weren't tested in that way. Quadrupole couplings of B, Zn, Ga, Ge and In may be somewhat off. Searching 47 defects again, with three times the random moves, found a state that was over 0.1 eV lower at 5 of their 154 stable charges (3%), all in oxides.", "definitions": "Couplings are for H = S·A·I, with the state's whole spin S, and include the sign of the isotope's magnetic moment. The isotropic part a is the contact term. The axial part b is half of the dipolar principal value of largest size, so an axial tensor has a + 2b along its axis and a − b across it. At g = 2, 28.0 MHz splits a line by 1 mT. Vzz is the electric field gradient's principal value of largest size, and η is |Vxx − Vyy|/|Vzz|. In the methods other than HSE06, b and Vzz are from the principal values whose axes lie nearest to HSE06's. An atom's spin is the net spin, in electrons, of all the space that is nearer to it than to any other atom, so a vacancy's is shared among its neighbours. The parts by angular momentum are those within its PAW sphere, which misses much of a diffuse orbital and can take in some of a neighbour's. Places are in Å from the defect's middle. They and the axes are in the Cartesian frame of the primitive cell below. A small v is a vacancy.", "notes": ["Spin lies in the d shell of Au. Except in high-spin d⁵ and octahedral d³, the missing orbital term can change its couplings by up to a factor of three, or even their sign.", "A small a of Zr is rough, and wasn't used in finding the point group. The couplings were calculated with VASP's fine grid doubled. "], "structure_in_HSE06": {"in_words": "One Au lies 0.69 Å from a 7-fold site of Zr, with 4 O at 2.06 to 2.22 Å.", "atoms_as_element_x_y_z_spin": ["Au 0.00 0.00 0.00 0.55", "O -0.88 -1.86 0.05 0.09", "O -1.56 1.03 -0.92 0.11", "O 1.07 1.57 0.88 0.08", "O 1.51 -1.20 1.11 0.12", "O -0.50 -0.78 -2.73 0.00", "O 1.55 1.63 -1.92 0.00", "O 2.05 -1.33 -1.75 0.00"]}, "spin_on_all_atoms_by_element": {"HSE06": {"Au": 0.55, "O": 0.43, "Zr": 0.03}, "DD-PBE0": {"Au": 0.54, "O": 0.43, "Zr": 0.03}, "r²SCAN": {"Au": 0.51, "O": 0.45, "Zr": 0.04}, "PBEsol": {"Au": 0.47, "O": 0.47, "Zr": 0.06}}, "isotopes": {"¹⁹⁷Au": {"I": "3/2", "γ/2π_MHz/T": 0.741, "Q_barn": 0.547, "natural_abundance_percent": 100.0, "tests_on_radicals": {"with pure d spin": {"all_electron_a_in_HSE06_MHz": -179, "VASP's_error_percent": {"HSE06": -9, "PBEsol": 14}}, "with s-like spin": {"all_electron_a_in_HSE06_MHz": 2786, "VASP's_error_percent": {"HSE06": 5, "r²SCAN": 8, "PBEsol": 12}}, "VASP's_error_in_b_in_HSE06_percent": 25}}, "¹⁷O": {"I": "5/2", "γ/2π_MHz/T": -5.774, "Q_barn": -0.0256, "natural_abundance_percent": 0.038, "tests_on_radicals": {"with s-like spin": {"all_electron_a_in_HSE06_MHz": -275, "VASP's_error_percent": {"HSE06": 3, "r²SCAN": 15, "PBEsol": 6}}, "with pure p spin": {"all_electron_a_in_HSE06_MHz": -58.8, "VASP's_error_percent": {"HSE06": 5, "r²SCAN": 69, "PBEsol": 19}}, "VASP's_error_in_b_in_HSE06_percent": 2}}, "⁹¹Zr": {"I": "5/2", "γ/2π_MHz/T": -3.975, "Q_barn": -0.176, "natural_abundance_percent": 11.22, "tests_on_radicals": {"with pure d spin": {"all_electron_a_in_HSE06_MHz": 241, "VASP's_error_percent": {"HSE06": 16, "r²SCAN": 58}}, "with s-like spin": {"all_electron_a_in_HSE06_MHz": -255, "VASP's_error_percent": {"HSE06": -12, "r²SCAN": -9, "PBEsol": -10}}, "VASP's_error_in_b_in_HSE06_percent": 0}}}, "about_the_shells": "No symmetry was imposed on the runs. The approximate point group has those of the crystal's operations that keep the nearby atoms within 0.07 Å (0.2 Å in a flexible network, if its bonds match), and the main spins and their couplings within 15%, in HSE06 or on a mesh if one was run. Spins and tensors are averaged over it, since the supercell and its k-point often have less symmetry than the defect. Where they split like nuclei by more than that, the group found is too low. A shell is the nuclei of one element that lie about as far from the defect's middle and whose principal values match within about 5% of the largest, by symmetry or by chance. Its values are their mean, and its place, neighbours and axis are those of one of them. Only the defect's own atoms, those with the most spin and the most strongly coupled are given, and none that lies nearly as close to the defect's image in the next cell. The values are for one frozen structure, whose spin can be gathered on fewer atoms than ESR finds. A real centre that hops or tunnels between like distortions shows their average, and one on another of the host's sites may differ.", "approximate_point_group": "C1", "shells": [{"nucleus": "¹⁹⁷Au", "count": 1, "role": "the defect's own and the one with the most spin in HSE06", "place_Å": "0.00 0.00 0.00", "neighbours": "4 O at 2.06 to 2.22 Å", "spin_on_each_atom": {"HSE06": 0.547, "DD-PBE0": 0.538, "r²SCAN": 0.513, "PBEsol": 0.475}, "spin_in_its_sphere_in_HSE06": {"s": -0.015, "p": -0.004, "d": 0.564}, "isotropic_a_MHz": {"HSE06": -198, "DD-PBE0": -187, "r²SCAN": -189, "PBEsol": -121}, "core's_part_of_a_in_HSE06_MHz": -99.7, "axial_b_MHz": {"HSE06": -25.5, "DD-PBE0": -25.1, "r²SCAN": -23.7, "PBEsol": -22.5}, "principal_values_in_HSE06_MHz": [-249, -176, -168], "axis_of_b_in_HSE06": "-0.48 0.07 0.87"}, {"nucleus": "¹⁷O", "count": 1, "place_Å": "1.51 -1.20 1.11", "from_the_nearest_atom_with_the_most_spin_Å": 2.22, "neighbours": "3 Zr at 2.15 to 2.22 Å and 1 Au at 2.22 Å", "spin_on_each_atom": {"HSE06": 0.125, "DD-PBE0": 0.126, "r²SCAN": 0.127, "PBEsol": 0.129}, "spin_in_its_sphere_in_HSE06": {"s": 0.009, "p": 0.105}, "isotropic_a_MHz": {"HSE06": -71.3, "DD-PBE0": -69.9, "r²SCAN": -75.5, "PBEsol": -64.2}, "core's_part_of_a_in_HSE06_MHz": 17.1, "axial_b_MHz": {"HSE06": -20.9, "DD-PBE0": -20.9, "r²SCAN": -20.8, "PBEsol": -20.0}, "principal_values_in_HSE06_MHz": [-113, -50.5, -50.3], "axis_of_b_in_HSE06": "0.67 -0.53 0.52", "quadrupole_coupling_eQVzz/h_MHz": {"HSE06": -2.7, "DD-PBE0": -2.74, "r²SCAN": -2.79, "PBEsol": -2.96}, "η_in_HSE06": 0.29}, {"nucleus": "¹⁷O", "count": 1, "place_Å": "-1.56 1.03 -0.92", "from_the_nearest_atom_with_the_most_spin_Å": 2.08, "neighbours": "2 Zr at 2.00 to 2.09 Å and 1 Au at 2.08 Å", "spin_on_each_atom": {"HSE06": 0.109, "DD-PBE0": 0.11, "r²SCAN": 0.114, "PBEsol": 0.114}, "spin_in_its_sphere_in_HSE06": {"s": 0.009, "p": 0.09}, "isotropic_a_MHz": {"HSE06": -72.4, "DD-PBE0": -70.5, "r²SCAN": -73.9, "PBEsol": -60.2}, "core's_part_of_a_in_HSE06_MHz": 14.3, "axial_b_MHz": {"HSE06": -17.6, "DD-PBE0": -17.7, "r²SCAN": -18.1, "PBEsol": -17.3}, "principal_values_in_HSE06_MHz": [-108, -55.1, -54.4], "axis_of_b_in_HSE06": "0.78 -0.44 0.44", "quadrupole_coupling_eQVzz/h_MHz": {"HSE06": -3.64, "DD-PBE0": -3.66, "r²SCAN": -3.7, "PBEsol": -3.87}, "η_in_HSE06": 0.21}, {"nucleus": "¹⁷O", "count": 1, "place_Å": "-0.88 -1.86 0.05", "from_the_nearest_atom_with_the_most_spin_Å": 2.06, "neighbours": "2 Zr at 1.98 to 2.12 Å and 1 Au at 2.06 Å", "spin_on_each_atom": {"HSE06": 0.09, "DD-PBE0": 0.09, "r²SCAN": 0.092, "PBEsol": 0.092}, "spin_in_its_sphere_in_HSE06": {"s": 0.007, "p": 0.073}, "isotropic_a_MHz": {"HSE06": -60.4, "DD-PBE0": -59.1, "r²SCAN": -61.7, "PBEsol": -52.9}, "core's_part_of_a_in_HSE06_MHz": 11.6, "axial_b_MHz": {"HSE06": -14.6, "DD-PBE0": -14.6, "r²SCAN": -14.7, "PBEsol": -13.9}, "principal_values_in_HSE06_MHz": [-89.7, -45.9, -45.7], "axis_of_b_in_HSE06": "0.34 0.91 -0.24", "quadrupole_coupling_eQVzz/h_MHz": {"HSE06": -4.1, "DD-PBE0": -4.12, "r²SCAN": -4.15, "PBEsol": -4.3}, "η_in_HSE06": 0.29}, {"nucleus": "¹⁷O", "count": 1, "place_Å": "1.07 1.57 0.88", "from_the_nearest_atom_with_the_most_spin_Å": 2.09, "neighbours": "1 Au at 2.09 Å and 3 Zr at 2.09 to 2.24 Å", "spin_on_each_atom": {"HSE06": 0.075, "DD-PBE0": 0.076, "r²SCAN": 0.079, "PBEsol": 0.081}, "spin_in_its_sphere_in_HSE06": {"s": 0.006, "p": 0.061}, "isotropic_a_MHz": {"HSE06": -49.5, "DD-PBE0": -48.5, "r²SCAN": -51.0, "PBEsol": -43.8}, "core's_part_of_a_in_HSE06_MHz": 9.85, "axial_b_MHz": {"HSE06": -12.6, "DD-PBE0": -12.7, "r²SCAN": -12.9, "PBEsol": -12.5}, "principal_values_in_HSE06_MHz": [-74.7, -36.9, -36.7], "axis_of_b_in_HSE06": "0.55 0.61 0.57", "quadrupole_coupling_eQVzz/h_MHz": {"HSE06": -2.83, "DD-PBE0": -2.87, "r²SCAN": -2.97, "PBEsol": -3.14}, "η_in_HSE06": 0.14}, {"nucleus": "⁹¹Zr", "count": 1, "place_Å": "-2.64 2.54 -0.19", "from_the_nearest_atom_with_the_most_spin_Å": 3.67, "neighbours": "7 O at 2.00 to 2.28 Å", "spin_on_each_atom": {"HSE06": 0.007, "DD-PBE0": 0.007, "r²SCAN": 0.009, "PBEsol": 0.011}, "spin_in_its_sphere_in_HSE06": {"s": 0.001, "d": 0.005}, "isotropic_a_MHz": {"HSE06": -6.46, "DD-PBE0": -6.18, "r²SCAN": -5.98, "PBEsol": -7.33}, "axial_b_MHz": {"HSE06": -0.89, "DD-PBE0": -0.91, "r²SCAN": -0.96, "PBEsol": -1.06}, "principal_values_in_HSE06_MHz": [-8.24, -6.05, -5.08], "axis_of_b_in_HSE06": "-0.52 0.57 0.64", "quadrupole_coupling_eQVzz/h_MHz": {"HSE06": -23.8, "DD-PBE0": -23.8, "r²SCAN": -23.7, "PBEsol": -23.7}, "η_in_HSE06": 0.94}, {"nucleus": "¹⁷O", "count": 1, "place_Å": "-3.82 1.48 -1.84", "from_the_nearest_atom_with_the_most_spin_Å": 4.49, "neighbours": "4 Zr at 2.11 to 2.28 Å", "spin_on_each_atom": {"HSE06": 0.009, "DD-PBE0": 0.01, "r²SCAN": 0.011, "PBEsol": 0.013}, "spin_in_its_sphere_in_HSE06": {"s": 0.001, "p": 0.007}, "isotropic_a_MHz": {"HSE06": -4.43, "DD-PBE0": -4.47, "r²SCAN": -5.51, "PBEsol": -4.86}, "core's_part_of_a_in_HSE06_MHz": 1.13, "axial_b_MHz": {"HSE06": -1.53, "DD-PBE0": -1.58, "r²SCAN": -1.83, "PBEsol": -2.0}, "principal_values_in_HSE06_MHz": [-7.5, -2.92, -2.87], "axis_of_b_in_HSE06": "0.97 -0.09 0.23", "quadrupole_coupling_eQVzz/h_MHz": {"HSE06": -0.72, "DD-PBE0": -0.72, "r²SCAN": -0.73, "PBEsol": -0.73}, "η_in_HSE06": 0.2}, {"nucleus": "⁹¹Zr", "count": 1, "place_Å": "-0.16 -2.30 2.00", "from_the_nearest_atom_with_the_most_spin_Å": 3.05, "neighbours": "7 O at 2.07 to 2.30 Å", "spin_on_each_atom": {"HSE06": -0.001, "DD-PBE0": -0.001, "r²SCAN": 0.0, "PBEsol": 0.002}, "spin_in_its_sphere_in_HSE06": {"s": -0.001, "d": -0.001}, "isotropic_a_MHz": {"HSE06": 3.5, "DD-PBE0": 3.44, "r²SCAN": 3.68, "PBEsol": 3.51}, "axial_b_MHz": {"HSE06": -0.23, "DD-PBE0": -0.23, "r²SCAN": -0.25, "PBEsol": -0.26}, "principal_values_in_HSE06_MHz": [3.96, 3.51, 3.04], "quadrupole_coupling_eQVzz/h_MHz": {"HSE06": -20.7, "DD-PBE0": -20.6, "r²SCAN": -20.4, "PBEsol": -20.4}, "η_in_HSE06": 0.68}], "agreement_between_methods": {"about": "Each is against HSE06. The overlap is 1 − Σ|s − s′|/Σ(|s| + |s′|) over all atoms, and is 1 where their spins are the same. The counts and the mean are over the shells above that have a principal value of 5 MHz or more in HSE06, and the mean is of the changes' sizes, in the principal value whose axis lies nearest to that of HSE06's largest. DD-PBE0 has nearly HSE06's share of exact exchange in this host, so their agreement is little test.", "DD-PBE0": {"overlap_of_the_atoms'_spins": 0.99, "shells_with_the_same_sign_of_a": "7 of 7", "same_strongest_shell": true, "mean_change_in_the_largest_principal_value_percent": 2}, "r²SCAN": {"overlap_of_the_atoms'_spins": 0.97, "shells_with_the_same_sign_of_a": "7 of 7", "same_strongest_shell": true, "mean_change_in_the_largest_principal_value_percent": 6}, "PBEsol": {"overlap_of_the_atoms'_spins": 0.93, "shells_with_the_same_sign_of_a": "7 of 7", "same_strongest_shell": true, "mean_change_in_the_largest_principal_value_percent": 15}}, "host_crystal": {"space_group": "P2_1/c", "primitive_cell_Å": ["5.1534 0.0000 -0.0098", "0.0000 5.2249 0.0000", "-0.8617 0.0000 5.2606"], "supercell_matrix": [[-1, -2, -1], [1, -2, 1], [-2, 1, 1]], "nearest_image_Å": 12.5}, "run_times": ["a rough start in PBEsol or PBEsol+U, an HSE06 relaxation, and the couplings in HSE06 and then in the three other methods, in VASP (144 atoms): 10,860 s on 16 vCPUs (AMD EPYC)."]}